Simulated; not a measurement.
{"material": "amorphous SiO₂/largely crystalline HfO₂ with an oxide layer of 50% Al and 50% Dy", "family": "dipole layers between amorphous silica and largely crystalline hafnia", "design": {"dopant": "Al", "codopant": "Dy", "share": 50}, "added_cations_1e14_per_cm2": {"Al": 3.63, "Dy": 3.63}, "method": "Learned potentials made this structure. NEP89 quenched the two films, and PET-MAD relaxed them, and then, with every mass set to 25 u, melted the middle of the stack at 5000 K, held it at 3200 K for 4.5 ps, cooled it to 1400 K in 9 ps and then to 100 K, and relaxed it. r²SCAN in our DFT code at 500 eV (PAW, Γ point, dipole correction) then relaxed it for up to 12 steps, towards 0.12 eV/Å. Atoms tagged 0 stayed where the potentials put them, and those tagged 2 moved as one body. The undoped stacks' and crystalline oxides' values were calculated beforehand in our DFT code, with the same PAW files. A threshold shift is the vacuum step of a blank, which is the same stack with a layer of HfO₂, less this stack's. The learned potential is poor for open 4f shells, so it melted Y in place of Dy, and only the DFT relaxation tells the two apart. There Dy is trivalent, with its 4f electrons held in the core, so their levels are left out of the gap.", "check_against_measurements": "This method missed its check: for six elements, differences between mean shifts were 0.32 V off, where 0.25 was allowed and predicting no change gives 0.44. That supports a large change's direction, and not its size. The other quantities are unchecked. Measured with Al alone, in other stacks: +40 mV for each 10¹⁴/cm² (Suarez-Segovia et al., IEEE Electron Device Letters), and +0.12 V for 0.56 nm of its oxide (Zheng et al., IEEE Transactions on Electron Devices, 2022). Measured with Dy alone, in other stacks: about −0.25 V from a 1 nm cap, of which an unknown share reached the interface (Van Elshocht et al., Journal of Vacuum Science and Technology B 27, 209, 2009).", "limits": "There is no silicon channel, gate metal or fixed charge, and the layer was put at the interface by hand. The potentials have no explicit long-range electrostatics. PET-MAD's energies favour large dipoles more than r²SCAN's do, so it probably exaggerates differences between layers. The slab's free faces can set its gap. The melt's height is fixed by an assumed volume for each oxide, which the added thickness mostly repeats.", "note": "This is one small glass. Its step scatters from glass to glass by 0.6 to 1.2 V, depending on the layer, so only the mean of many is a prediction. A state's shares are as our DFT code divides it among the atoms, and another division would give other shares.", "caution": "Some of these results are doubtful; see the notes after them.", "zero_of_the_shifts": "The blank only adds HfO₂ to HfO₂, which should shift nothing, yet its vacuum step lies 0.26 ± 0.05 V from that of the stack with no layer, for an unknown cause. So the zero of these shifts is unsure by about that much, and those from the blank were mostly more negative than the measured ones. This layer's mean shift is negative from the blank and positive from the stack with no layer, so the calculation doesn't show which way it moves a threshold.", "threshold_shift_of_all_cells_V": {"mean": -0.203, "standard_error": 0.077, "cells": 127, "mean_from_the_stack_with_no_layer": 0.067}, "r2SCAN": {"vacuum_step_hafnia_less_silica_eV": -0.992, "slab_gap_eV": 4.13, "highest_filled_state_shares": {"O": 0.95, "Si": 0.0, "Hf": 0.05, "Dy": 0.0, "Al": 0.0}, "lowest_empty_state_shares": {"O": 0.47, "Si": 0.03, "Hf": 0.35, "Dy": 0.12, "Al": 0.03}, "threshold_shift_V": -0.866, "largest_force_left_eV_per_angstrom": 0.171, "dopants": {"Al": {"effective_coordination_number": 3.86, "oxygen_bond_angstrom": 1.768, "share_of_its_oxygens_on_Si": 0.43, "share_of_its_oxygens_on_Hf": 0.5}, "Dy": {"effective_coordination_number": 5.29, "oxygen_bond_angstrom": 2.291, "share_of_its_oxygens_on_Si": 0.6, "share_of_its_oxygens_on_Hf": 0.55}}, "Si_O_Si_bridges": 39, "oxygens_on_one_Si": 18, "O_O_bonds": 0}, "structure_from_the_learned_potentials": {"cell_angstrom": [10.5, 10.5, 29.0], "elements": "O O Si O Si O O O O O Si Si O O O O O O O Si O O Si O O O O O Si O O O O Si O Si O Si O O Si O O O Si O O O Si O Si Si Si Si Si O O O O O O O O O Si Si Si Si O Si O Si Hf O O O Hf Hf O O O O O O Hf Hf O O O O O O O O O O O O O O O Hf Hf O O Hf Hf O O Hf Hf O O O Hf O O Hf Hf Hf O Hf O O O O O Hf O O Hf Hf O Hf O O O O Hf Hf O O Hf Hf Dy Al O O O O O O O Dy O O Al O O O Dy Al Al Dy", "tags": "00010011011110000011101100110101000001010110010010111111110011111000000011221221212122212111122122222211211112222122112211212112221121111212111211111111111111111111", "positions_angstrom": [[3.497, 2.172, 6.322], [4.709, 10.22, 8.649], [0.591, 2.062, 8.684], [7.295, 2.46, 9.464], [2.102, 1.363, 6.332], [1.678, 7.81, 5.225], [0.877, 1.92, 10.288], [3.237, 4.705, 12.306], [9.574, 1.588, 8.341], [8.504, 0.632, 10.725], [5.753, 2.446, 9.919], [9.6, 7.729, 10.27], [5.249, 3.714, 10.752], [1.025, 2.388, 5.667], [9.637, 4.157, 6.415], [4.038, 8.484, 5.877], [7.383, 0.137, 8.292], [5.687, 0.768, 6.482], [4.703, 9.116, 11.088], [4.058, 4.782, 10.97], [8.417, 4.656, 10.31], [10.448, 8.305, 8.958], [4.456, 10.452, 10.205], [7.214, 9.027, 15.19], [1.365, 6.654, 7.605], [8.922, 6.267, 8.036], [8.066, 7.139, 10.096], [2.353, 7.697, 9.897], [2.509, 8.99, 5.983], [4.968, 8.217, 18.128], [2.26, 10.498, 5.457], [2.918, 0.35, 10.189], [4.19, 7.248, 8.253], [8.236, 1.189, 9.16], [9.948, 6.637, 5.69], [6.011, 10.142, 7.624], [7.526, 5.428, 5.996], [3.635, 6.661, 9.62], [5.747, 3.474, 6.397], [4.677, 10.302, 13.422], [4.978, 2.168, 6.937], [0.057, 6.802, 11.21], [1.254, 10.266, 11.986], [4.911, 2.234, 8.58], [9.001, 5.64, 6.544], [7.363, 9.308, 12.454], [5.216, 6.1, 6.357], [1.629, 1.094, 7.881], [1.901, 1.047, 11.229], [0.963, 3.523, 8.044], [4.509, 8.891, 12.679], [7.923, 5.662, 9.203], [2.513, 0.003, 15.943], [6.427, 3.614, 13.924], [7.158, 8.31, 13.72], [3.191, 5.08, 9.579], [4.664, 6.394, 10.874], [0.265, 8.231, 13.871], [6.573, 4.87, 8.45], [2.074, 9.091, 7.535], [3.256, 1.123, 15.06], [5.43, 1.11, 10.807], [9.223, 0.086, 13.52], [0.895, 10.437, 15.706], [8.7, 10.17, 12.028], [6.244, 4.941, 6.843], [4.938, 7.596, 6.885], [1.471, 7.997, 8.531], [6.199, 8.6, 7.157], [1.042, 6.544, 6.006], [1.518, 5.007, 5.722], [0.704, 3.779, 6.442], [8.014, 1.302, 18.217], [2.346, 2.333, 19.251], [6.277, 6.631, 21.96], [9.777, 4.108, 21.77], [4.155, 1.42, 18.638], [8.027, 5.516, 22.252], [8.023, 9.395, 23.706], [3.02, 4.673, 17.765], [6.277, 4.107, 21.768], [8.098, 5.295, 20.083], [2.777, 6.631, 21.962], [0.973, 2.845, 16.774], [4.526, 5.517, 22.252], [1.025, 0.268, 22.238], [8.03, 6.956, 23.772], [5.989, 4.969, 13.075], [9.776, 1.388, 21.952], [0.703, 0.183, 19.97], [7.923, 0.142, 19.975], [6.113, 0.311, 17.974], [0.207, 5.516, 14.914], [4.524, 9.396, 23.71], [4.527, 6.956, 23.775], [10.354, 5.399, 17.698], [6.274, 9.359, 21.757], [4.525, 4.142, 23.721], [9.777, 6.634, 21.95], [4.524, 1.7, 23.767], [9.777, 9.362, 21.755], [6.277, 8.106, 23.343], [2.954, 4.247, 19.707], [3.448, 9.179, 15.899], [2.777, 9.357, 21.756], [1.456, 4.672, 16.286], [9.809, 4.453, 19.435], [9.765, 2.52, 18.924], [7.679, 8.314, 18.767], [1.025, 5.516, 22.251], [9.777, 8.104, 23.337], [1.027, 4.142, 23.723], [1.026, 1.7, 23.769], [7.257, 3.003, 18.671], [2.777, 8.105, 23.343], [2.776, 1.383, 21.951], [0.158, 7.861, 19.013], [1.156, 8.326, 12.201], [9.776, 2.85, 23.35], [6.276, 2.849, 23.349], [5.607, 7.833, 13.375], [9.445, 10.068, 15.497], [8.025, 4.142, 23.725], [6.036, 5.353, 17.903], [2.775, 4.107, 21.767], [2.628, 0.448, 17.539], [1.983, 6.992, 16.894], [4.525, 0.267, 22.236], [1.022, 6.955, 23.772], [6.276, 1.384, 21.954], [6.266, 4.401, 19.655], [0.868, 1.414, 18.218], [8.026, 1.7, 23.771], [9.722, 9.389, 19.616], [9.714, 0.024, 17.802], [4.719, 3.035, 19.62], [1.084, 5.048, 20.11], [1.025, 9.395, 23.709], [4.736, 4.362, 16.611], [8.026, 0.27, 22.237], [3.226, 4.548, 15.212], [4.514, 5.469, 20.179], [6.106, 9.356, 19.486], [2.776, 2.849, 23.346], [4.104, 6.0, 13.767], [3.907, 1.439, 13.468], [8.229, 7.032, 13.814], [2.765, 1.891, 12.278], [4.593, 0.117, 20.086], [8.022, 0.946, 16.135], [7.912, 3.366, 13.36], [4.746, 6.618, 15.972], [5.442, 2.277, 13.877], [6.709, 7.236, 17.112], [9.634, 7.921, 16.251], [3.119, 8.022, 12.883], [9.884, 7.008, 14.72], [6.353, 4.115, 15.455], [9.626, 8.991, 11.334], [4.83, 2.322, 16.915], [8.157, 5.172, 12.323], [0.318, 7.14, 17.482], [3.638, 7.712, 16.874], [5.82, 0.687, 15.639]]}, "structure_after_r2SCAN": {"cell_angstrom": [10.5, 10.5, 29.0], "elements": "O O Si O Si O O O O O Si Si O O O O O O O Si O O Si O O O O O Si O O O O Si O Si O Si O O Si O O O Si O O O Si O Si Si Si Si Si O O O O O O O O O Si Si Si Si O Si O Si Hf O O O Hf Hf O O O O O O Hf Hf O O O O O O O O O O O O O O O Hf Hf O O Hf Hf O O Hf Hf O O O Hf O O Hf Hf Hf O Hf O O O O O Hf O O Hf Hf O Hf O O O O Hf Hf O O Hf Hf Dy Al O O O O O O O Dy O O Al O O O Dy Al Al Dy", "tags": "00010011011110000011101100110101000001010110010010111111110011111000000011221221212122212111122122222211211112222122112211212112221121111212111211111111111111111111", "positions_angstrom": [[3.497, 2.172, 6.322], [4.709, 10.22, 8.649], [0.591, 2.062, 8.684], [7.33, 2.504, 9.392], [2.102, 1.363, 6.332], [1.678, 7.81, 5.225], [0.781, 1.962, 10.278], [3.389, 4.7, 12.343], [9.574, 1.588, 8.341], [8.524, 0.74, 10.712], [5.802, 2.487, 9.879], [9.532, 7.782, 10.248], [5.291, 3.745, 10.697], [1.025, 2.388, 5.667], [9.637, 4.157, 6.415], [4.038, 8.484, 5.877], [7.383, 0.137, 8.292], [5.687, 0.768, 6.482], [4.558, 9.249, 11.116], [4.152, 4.837, 10.976], [8.373, 4.778, 10.438], [10.448, 8.305, 8.958], [4.446, 10.561, 10.184], [6.988, 9.367, 15.095], [1.365, 6.654, 7.605], [8.922, 6.267, 8.036], [8.007, 7.239, 10.006], [2.335, 7.702, 9.9], [2.509, 8.99, 5.983], [4.547, 8.636, 17.988], [2.26, 10.498, 5.457], [2.95, 0.581, 10.145], [4.19, 7.248, 8.253], [8.236, 1.189, 9.16], [9.948, 6.637, 5.69], [6.011, 10.142, 7.624], [7.526, 5.428, 5.996], [3.626, 6.685, 9.625], [5.747, 3.474, 6.397], [4.442, 10.548, 13.409], [4.978, 2.168, 6.937], [-0.056, 6.847, 11.23], [1.264, 10.311, 11.886], [4.911, 2.234, 8.58], [9.001, 5.64, 6.544], [7.216, 9.523, 12.327], [5.216, 6.1, 6.357], [1.629, 1.094, 7.881], [1.85, 1.136, 11.178], [0.963, 3.523, 8.044], [4.316, 9.104, 12.704], [7.903, 5.699, 9.241], [2.16, 0.416, 15.816], [6.239, 3.92, 13.778], [6.999, 8.605, 13.638], [3.214, 5.1, 9.618], [4.66, 6.479, 10.873], [0.285, 8.331, 13.822], [6.573, 4.87, 8.45], [2.074, 9.091, 7.535], [2.974, 1.499, 14.943], [5.5, 1.153, 10.776], [9.1, 0.2, 13.474], [0.544, 10.843, 15.626], [8.633, 10.261, 11.985], [6.244, 4.941, 6.843], [4.938, 7.596, 6.885], [1.471, 7.997, 8.531], [6.199, 8.6, 7.157], [1.042, 6.544, 6.006], [1.518, 5.007, 5.722], [0.704, 3.779, 6.442], [7.608, 1.755, 18.092], [1.906, 2.766, 19.077], [5.788, 7.114, 21.791], [9.288, 4.591, 21.601], [3.762, 1.878, 18.472], [7.538, 5.999, 22.083], [7.534, 9.878, 23.537], [2.507, 5.066, 17.596], [5.788, 4.59, 21.6], [7.627, 5.774, 19.909], [2.288, 7.114, 21.793], [0.572, 3.203, 16.566], [4.037, 6.0, 22.083], [0.536, 0.751, 22.069], [7.541, 7.439, 23.603], [6.152, 5.187, 12.72], [9.287, 1.871, 21.783], [0.233, 0.627, 19.815], [7.473, 0.596, 19.818], [5.676, 0.736, 17.83], [-0.352, 5.707, 14.645], [4.035, 9.879, 23.541], [4.038, 7.438, 23.606], [9.919, 5.803, 17.532], [5.785, 9.842, 21.588], [4.036, 4.625, 23.552], [9.288, 7.116, 21.781], [4.035, 2.183, 23.598], [9.288, 9.845, 21.586], [5.788, 8.589, 23.174], [2.46, 4.69, 19.55], [3.084, 9.592, 15.778], [2.288, 9.84, 21.587], [0.989, 5.021, 16.068], [9.322, 4.878, 19.282], [9.351, 2.956, 18.699], [7.238, 8.768, 18.626], [0.536, 5.999, 22.082], [9.288, 8.587, 23.168], [0.538, 4.625, 23.554], [0.537, 2.183, 23.6], [6.829, 3.412, 18.638], [2.288, 8.588, 23.174], [2.287, 1.866, 21.782], [-0.287, 8.262, 18.942], [1.103, 8.38, 12.152], [9.288, 3.332, 23.181], [5.787, 3.332, 23.18], [5.462, 8.102, 13.386], [9.071, 10.44, 15.509], [7.536, 4.625, 23.556], [5.642, 5.713, 17.702], [2.286, 4.59, 21.598], [2.269, 0.881, 17.404], [1.561, 7.413, 16.779], [4.036, 0.75, 22.068], [0.533, 7.438, 23.604], [5.787, 1.866, 21.785], [5.797, 4.865, 19.51], [0.472, 1.811, 18.064], [7.537, 2.183, 23.602], [9.261, 9.806, 19.483], [9.292, 0.411, 17.663], [4.246, 3.521, 19.438], [0.588, 5.492, 19.938], [0.536, 9.878, 23.54], [4.22, 4.765, 16.504], [7.537, 0.753, 22.068], [2.763, 4.989, 15.065], [4.027, 5.934, 19.991], [5.655, 9.797, 19.34], [2.287, 3.332, 23.178], [4.204, 6.147, 13.685], [3.722, 1.738, 13.384], [8.058, 7.357, 13.735], [2.574, 2.1, 12.205], [4.154, 0.582, 19.922], [7.606, 1.341, 16.029], [7.805, 3.587, 13.713], [4.329, 7.031, 15.877], [5.28, 2.549, 13.768], [6.252, 7.64, 16.989], [9.355, 8.322, 16.134], [3.023, 8.118, 12.885], [9.639, 7.357, 14.649], [5.612, 4.752, 15.045], [9.542, 9.056, 11.31], [4.492, 2.76, 16.747], [8.44, 5.264, 12.531], [-0.058, 7.532, 17.428], [3.202, 8.113, 16.717], [5.454, 0.986, 15.556]]}, "notes_on_the_results": {"known_limit": "Where our DFT code holds a lanthanide's 4f shell in the core, it uses pslibrary's PAW files with an added f projector. That projector was set by agreement with VASP, so a repeat in VASP isn't wholly independent. "}, "run_times": ["melt and quench of 2 cells with the learned potential PET-MAD, 64 runs (164 atoms): 2,225 to 6,183 s each on 4 vCPUs (AMD EPYC, Intel Xeon).", "r²SCAN relaxation in our DFT code, 128 runs (164 atoms): 113 to 864 s each on 16 vCPUs (AMD EPYC, Intel Xeon).", "HSE06 single point in our DFT code, 4 runs (164 atoms): 510 to 821 s each on 16 vCPUs (AMD EPYC, Intel Xeon)."]}